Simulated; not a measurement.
{"formula": "NiCu3", "space_group": "Imm2", "property": "orbital make-up of the electronic states", "method": {"name": "r²SCAN, with Löwdin's projections of the states", "program": "our DFT code", "known_error": "In our tests on 61 crystals, our DFT code and VASP agreed within 0.05 eV on a centre and 1 point on a share nine times in ten, but another choice of orbitals often changes a share by 10 to 60% of itself, and typically moves a centre by 0.1 eV, or by 0.3 for an early metal's d and 0.7 for a metal's p."}, "notes": ["Our DFT code projects the states on free atoms' orbitals, made orthogonal by Löwdin's method, and our own script averages over energy, so counts and shares are approximate.", "A shell's centre is the mean energy of the middle 80% of its filled states, over all its element's atoms, and its marks are the means around their 10% and 90% points. Its count includes its share of the bonds, so a formally empty shell has one too.", "Energies are from the Fermi level, and states are counted down to −12 eV. A shell may have gaps between its marks, so its centre is a mean and needn't be a level. Weight in a distant band can pull a mark far out, and the centre too.", "Densities of states are of both spins, and are converged to about 5%, except beside narrow peaks and in dips. Those at the Fermi level are averaged over about 0.1 eV, so beside a steep edge they take in its tail.", "The rest of the states lies in shells that aren't named, such as most elements' outer s, or in no orbital, as between the atoms. Most metals' empty p shells aren't projected on, so their neighbours' counts and shares take in part of that weight."], "structure": {"cell": {"a": 2.499, "b": 8.241, "c": 4.329}, "sites": [["Ni", "2a", 0, 0, 0], ["Cu", "2b", 0, 0.5, 0.0012], ["Cu", "4d", 0, 0.2517, 0.6658]], "relaxed_in": "r²SCAN", "starting_structure": "a calculated one from the Alexandria database"}, "values": {"filled_shells": {"Ni 3d": {"electrons_per_atom": 9.0, "centre_eV": -1.43, "lower_mark_eV": -3.7, "upper_mark_eV": -0.4}, "Cu 3d": {"electrons_per_atom": 9.8, "centre_eV": -3.01, "lower_mark_eV": -4.6, "upper_mark_eV": -1.5}}, "states_at_the_fermi_level_per_eV_per_atom": 0.49, "mean_states_per_eV_per_atom_in_ranges_from_the_fermi_level": {"−1.5 to 0 eV": 1.48, "−0.3 to 0 eV": 0.61, "0 to 0.3 eV": 0.47, "0 to 1.5 eV": 0.33}, "shares_at_the_fermi_level_percent": {"Ni 3d": 48, "Cu 3d": 19, "the rest": 33}, "states_at_the_fermi_level_per_eV_per_atom_of_its_element": {"Ni 3d": 0.93, "Cu 3d": 0.13}}, "ground_state": {"method": "r²SCAN", "program": "our DFT code", "energy_above_hull_meV_per_atom": 39, "magnetic_order": "none"}, "notes_on_the_results": {"notes": ["Within 1.5 eV of the Fermi level the density of states, per eV and atom and averaged over about 0.1 eV, is highest (2.50) at −0.80 eV. Within 1.5 eV of the Fermi level it is lowest (0.27) at +0.90 eV.", "The remaining notes are on the crystal's structure and ground state.", "Another structure of this formula, one built by analogy with a form of PdCu₃, in space group P4/mmm, lies 14 meV per atom below the crystal."]}, "run_times": {"this_property": ["Our DFT code, r²SCAN single point with density of states (4 atoms, 15×15×15 k-mesh, 27×27×27 k-mesh for the density of states): 43 s on 16 vCPUs (AMD EPYC)."]}}